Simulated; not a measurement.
{"formula": "La12Fe6In", "space_group": "Im-3", "property": "electric field gradients and quadrupole couplings", "method": {"name": "r²SCAN", "program": "dft", "known_error": "In our tests on 74 crystals, none a known magnet or with a U, 83 quadrupole couplings lay typically 10% from the measured ones, but small ones can be far off, and in four salts with nearly degenerate d orbitals Fe's Mössbauer splittings were mostly 1.6 to 3 times too large."}, "notes": ["The gradients are for atoms at rest. Vzz is the tensor's principal value of largest size. A coupling is the size of eQVzz/h, for the isotope's tabulated quadrupole moment Q (Stone, IAEA, INDC(NDS)-0833, 2021).", "Spin–orbit coupling is left out, which can move the gradients at and beside In. In our tests it moved some heavy elements' by next to nothing, and Bi's in Bi₂Se₃ by over half.", "The remaining notes are on the crystal's structure and ground state.", "r²SCAN puts the magnetic metals Cr, Fe and Co too low in energy beside many of their compounds, so one that has been made can seem unstable, most of all where that element is among its competing phases.", "r²SCAN can give a metal moments that are too large, or that the real one lacks, and can choose the wrong order."], "caution": "Some of these results are doubtful; see the notes after them.", "structure": {"cell": {"a": 10.318}, "sites": [["La", "24g", 0, 0.1951, 0.2998], ["Fe", "12e", 0.1079, 0, 0.5], ["In", "2a", 0, 0, 0]], "relaxed_in": "r²SCAN", "starting_structure": "a guess, made by putting other elements into a known structure and scaling its cell"}, "values": {"sites": {"La": {"Vzz_1e21_V_per_m2": -9.59, "asymmetry": 0.68, "isotope": "139La", "quadrupole_coupling_size_MHz": 47.8, "highest_NQR_line_MHz": 9.74}, "Fe": {"Vzz_1e21_V_per_m2": -2.98, "asymmetry": 0.8}, "In": {"Vzz_1e21_V_per_m2": 1.63, "asymmetry": 0.26, "isotope": "115In", "quadrupole_coupling_size_MHz": 30.5, "highest_NQR_line_MHz": 5.05}}}, "ground_state": {"method": "r²SCAN", "program": "dft", "energy_above_hull_meV_per_atom": 148, "magnetic_order": "antiferromagnetic", "kind_of_order_is_decided_in_this_method": false}, "notes_on_the_results": {"notes": ["At Fe and In, a coarser mesh of k-points may change the gradient by up to a quarter, or by 0.04 × 10²¹ V/m² where it is small.", "The gradients are those of the magnetic state, whose order, uneven filling of the orbitals or slight distortion can give a site a gradient or an asymmetry that the structure's symmetry forbids. Where it makes a site's atoms differ, the largest is given. Vzz runs from −9.59 to −7.42 at La and from −2.98 to +2.91 at Fe. An NQR line leaves out the hyperfine field of that order, which would split it.", "Where the asymmetry is near 1, Vzz's sign and axis say little.", "The remaining notes are on the crystal's structure and ground state.", "The magnetic order is undecided, since the lowest states are too close to rank with confidence.", "A non-collinear magnetic order, of which none was calculated, is likely to be lower.", "In its magnetic order, a distortion strains the crystal by up to 1.1% and shifts atoms by up to 0.05 Å, which is averaged out in the structure that is given."]}, "run_times": {"this_property": ["r²SCAN single point with electric field gradients, 2 runs (38 atoms, spin-polarised): 5.6 min (54 k-points) and 7.3 min (96 k-points) on 16 vCPUs (Intel Xeon)."]}}